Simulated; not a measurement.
{"formula": "PbSe", "space_group": "Fm-3m", "property": "a dopant's or impurity's charge states, levels and formation energy", "of": {"defect": "interstitial Mo"}, "series": ["Guests between the atoms in PbSe (Fm-3m)", "Mo between the atoms in different crystals"], "results": {"r²SCAN+rVV10": {"method": {"name": "r²SCAN+rVV10 supercell at one k-point, searched from several starting structures in PBEsol, corrected for its size, and set against HSE06's band edges, with the energies of the states that are stable or nearly so from a larger supercell of 128 atoms at four k-points", "program": "VASP 6.6.1 for the supercells and the alignment of the band edges, and our DFT code for the host's permittivities, gap in HSE06 and competing phases, with our own scripts for the search, the relaxations and the size correction", "known_error": "As it's run here, against 10 measured levels of interstitials (all in Si or Ge), this method was 0.08 eV off on average, or 7% of the gap (18% at worst), where guessing mid-gap is 27% off. Any that it didn't find in the gap (2) count as at its edge. That passed our mark. As it's run here, against 33 measured levels of 4d and 5d metals on a site (21 in Si or Ge), this method was 0.18 eV off on average, or 14% of the gap (35% at worst), and mostly too high, where guessing mid-gap is 26% off. Any that it didn't find in the gap (5) count as at its edge. That passed our mark. For impurities of all sorts it missed our pass mark in Ge, since it lacked over a fifth of the levels and it often mistook the change from one guest to another: 29 levels were 24% of the gap off on average, and mostly too high. The tests of the method as it's run here weren't blind: the calculation, and our rules for which values count, were refined after results on those cases had been seen, though nothing was fitted to them. Formation energies were checked only for 8 interstitial 3d metals in Si, and were 0.43 eV (16%) from measured ones on average, and mostly too low.", "formation_energies": "They are VASP's, all lowered by 0.06 eV, which is our DFT code's difference from it on single points at a charge of +3, each with its own elements. That is because VASP's PAW files here are lighter."}, "values": {"host_band_gap_in_HSE06_eV": 0.72, "stable_charges": [4, 3, 2, 1], "further_charges_may_be_stable": true, "transition_levels": [{"charges": "+4/+3", "above_valence_band_eV": 0.33, "below_conduction_band_eV": 0.39}, {"charges": "+3/+2", "above_valence_band_eV": 0.47, "below_conduction_band_eV": 0.25}, {"charges": "+2/+1", "above_valence_band_eV": null, "below_conduction_band_eV": null}], "formation_energy_with_fermi_level_at_valence_band_top_eV": {"+5": 1.64, "+4": 1.4, "+3": 1.73, "+2": 2.2, "+1": null}, "formation_energy_with_fermi_level_in_mid_gap_eV": 2.81, "growth_for_these_energies": {"favours_the_defect": "most", "chemical_potentials_from_elements_at_0_K_eV": {"Mo": 0.0}, "in_equilibrium_with": ["elemental Mo"]}, "unpaired_electrons": {"+4": 2, "+3": 3, "+2": 4}, "capture_of_a_carrier": {"check_of_the_relaxation_energy": {"method": "r²SCAN+rVV10 in VASP, on its own structures, corrected for each cell's size", "in_the_first_supercell_at_one_k_point_eV": 0.23, "in_128_atoms_with_four_k_points_eV": 0.28}, "charge_before": 4, "captures": "electron", "zero_phonon_line_eV": 0.39, "relaxation_energy_eV": 0.23, "mean_phonon_energy_meV": 15, "huang_rhys_factor": 16.0, "classical_barrier_to_nonradiative_capture_eV": 0.02, "emission_peak_if_radiative_eV": null, "emission_width_at_300_K_eV": null}}, "bader_charges": {"method": "Bader's partition of r²SCAN+rVV10's density in our DFT code, on VASP's structures and spins, in units of e. They are usually much smaller than formal charges.", "by_the_cell's_charge": {"+4": {"guest": 1.11, "nearest_neighbours": [{"element": "Se", "count": 4, "mean_charge": -0.82, "in_the_perfect_crystal": -0.96}]}, "+3": {"guest": 1.0, "nearest_neighbours": [{"element": "Pb", "count": 2, "mean_charge": 0.84, "in_the_perfect_crystal": 0.96}, {"element": "Se", "count": 4, "mean_charge": -0.88, "in_the_perfect_crystal": -0.96}]}, "+2": {"guest": 0.89, "nearest_neighbours": [{"element": "Pb", "count": 3, "mean_charge": 0.84, "in_the_perfect_crystal": 0.96}, {"element": "Se", "count": 4, "mean_charge": -0.91, "in_the_perfect_crystal": -0.96}]}}}, "second_code": {"method": "Our DFT code repeated the stable states in r²SCAN+rVV10 as single points on VASP's structures and spins, with its own PAW files and its own energies of the elements. It then searched each for a lower electronic state, with the spin free and the atoms held. The structures, the band edges, any change in a larger supercell and any hydrogen-like estimate are taken from the first calculation, so those aren't checked.", "levels_above_valence_band": {"(+4/+3)": {"VASP_eV": 0.33, "dft_eV": 0.33, "difference_as_percent_of_the_gap": -0.7}, "(+3/+2)": {"VASP_eV": 0.47, "dft_eV": 0.47, "difference_as_percent_of_the_gap": 0.8}}, "formation_energy_from_the_elements_in_mid_gap": {"VASP_eV": 2.87, "dft_eV": 2.81, "difference_as_percent": -2.1}, "search_by_charge": {"+4": "It found no state more than 0.05 eV lower.", "+3": "It found no state more than 0.05 eV lower.", "+2": "It found no state more than 0.05 eV lower."}}}, "HSE06": {"method": {"name": "HSE06 supercell at one k-point, with the atoms relaxed from where r²SCAN+rVV10 left them after a search in PBEsol, and corrected for its size, with r²SCAN+rVV10's changes of energy in a larger supercell of 128 atoms at four k-points", "program": "Our DFT code, after the semilocal runs in VASP 6.6.1, with our own scripts for the search, the relaxations and the size correction", "known_error": "As it's run here, against 9 measured levels of interstitials (all in Si or Ge), this method was 0.13 eV off on average, or 12% of the gap (28% at worst), where guessing mid-gap is 26% off. Any that it didn't find in the gap (2) count as at its edge. That missed our pass mark, since it lacked over a fifth of the levels. It gave no value for 1 more. As it's run here, against 33 measured levels of 4d and 5d metals on a site (21 in Si or Ge), this method was 0.12 eV off on average, or 10% of the gap (32% at worst), and mostly too high, where guessing mid-gap is 26% off. Any that it didn't find in the gap (6) count as at its edge. That passed our mark. For impurities of all sorts it missed our pass mark in Ge, since it lacked over a fifth of the levels and it often mistook the change from one guest to another: 30 levels were 24% of the gap off on average, and mostly too high. The tests of the method as it's run here weren't blind: the calculation, and our rules for which values count, were refined after results on those cases had been seen, though nothing was fitted to them."}, "values": {"host_band_gap_eV": 0.72, "stable_charges": null, "transition_levels": [{"charges": "+4/+3", "above_valence_band_eV": 0.21, "below_conduction_band_eV": 0.51}, {"charges": "+3/+2", "above_valence_band_eV": 0.45, "below_conduction_band_eV": 0.27}, {"charges": "+2/+1", "above_valence_band_eV": null, "below_conduction_band_eV": null}, {"charges": "+1/0", "above_valence_band_eV": null, "below_conduction_band_eV": null}], "capture_of_a_carrier": {"check_of_the_relaxation_energy": {"method": "r²SCAN+rVV10 in VASP, on its own structures, corrected for each cell's size", "in_the_first_supercell_at_one_k_point_eV": 0.25, "in_128_atoms_with_four_k_points_eV": 0.25}, "charge_before": 2, "captures": "hole", "zero_phonon_line_eV": 0.45, "relaxation_energy_eV": 0.28, "mean_phonon_energy_meV": 11, "huang_rhys_factor": 25.1, "classical_barrier_to_nonradiative_capture_eV": 0.03, "emission_peak_if_radiative_eV": null, "emission_width_at_300_K_eV": null}}}, "DD-RSH-CAM": {"method": {"name": "DD-RSH-CAM supercell at one k-point, with the atoms relaxed from where r²SCAN+rVV10 left them after a search in PBEsol, and corrected for its size, with r²SCAN+rVV10's changes of energy in a larger supercell of 128 atoms at four k-points", "program": "Our DFT code, after the semilocal runs in VASP 6.6.1, with our own scripts for the search, the relaxations and the size correction", "known_error": "As it's run here, against 9 measured levels of interstitials (all in Si or Ge), this method was 0.23 eV off on average, or 20% of the gap (54% at worst), and mostly too high, where guessing mid-gap is 26% off. Any that it didn't find in the gap (2) count as at its edge. That missed our pass mark, since it lacked over a fifth of the levels. It gave no value for 1 more. As it's run here, against 31 measured levels of 4d and 5d metals on a site (21 in Si or Ge), this method was 0.17 eV off on average, or 13% of the gap (32% at worst), and mostly too high, where guessing mid-gap is 25% off. Any that it didn't find in the gap (6) count as at its edge. That passed our mark. It gave no value for 2 more. For impurities of all sorts it missed our pass mark in Ge, since it lacked over a fifth of the levels and it often mistook the change from one guest to another: 30 levels were 23% of the gap off on average, and mostly too high. The tests of the method as it's run here weren't blind: the calculation, and our rules for which values count, were refined after results on those cases had been seen, though nothing was fitted to them."}, "values": {"host_band_gap_eV": 0.54, "stable_charges": null, "transition_levels": [{"charges": "+4/+3", "above_valence_band_eV": 0.03, "below_conduction_band_eV": 0.5}, {"charges": "+3/+2", "above_valence_band_eV": 0.34, "below_conduction_band_eV": 0.2}, {"charges": "+2/+1", "above_valence_band_eV": null, "below_conduction_band_eV": null}, {"charges": "+1/0", "above_valence_band_eV": null, "below_conduction_band_eV": null}], "capture_of_a_carrier": {"check_of_the_relaxation_energy": {"method": "r²SCAN+rVV10 in VASP, on its own structures, corrected for each cell's size", "in_the_first_supercell_at_one_k_point_eV": 0.25, "in_128_atoms_with_four_k_points_eV": 0.25}, "charge_before": 2, "captures": "hole", "zero_phonon_line_eV": 0.34, "relaxation_energy_eV": 0.3, "mean_phonon_energy_meV": 11, "huang_rhys_factor": 27.1, "classical_barrier_to_nonradiative_capture_eV": 0.0, "emission_peak_if_radiative_eV": null, "emission_width_at_300_K_eV": null}}}}, "formation_energy_from_the_elements_in_mid_gap": {"about": "The guest comes from its element at 0 K, and any atom that it replaces returns to its own, so no compound limits their chemical potentials. The Fermi level is in the middle of HSE06's gap, and each method has its own lowest charge there. The elements have r²SCAN's structures and magnetic orders in each method, but for weak moments and moves worth under 0.05 eV, and any change that r²SCAN found in a larger supercell is added in each. Unless it's noted otherwise, the r²SCAN and rev-vdW-DF2 values are VASP's, shifted by our DFT code's difference from it on single points in r²SCAN. The HSE06 value comes from the same code and supercells as its levels, with no dispersion forces. The rev-vdW-DF2 value comes from single points in VASP on r²SCAN's structures and spins, at each charge within 0.5 eV of the lowest in r²SCAN. HSE06's and rev-vdW-DF2's formation energies haven't been checked against measurements. The charge in mid-gap is +3 in r²SCAN+rVV10, +4 in rev-vdW-DF2.", "r²SCAN+rVV10": {"program": "VASP, shifted towards our DFT code", "charge": 3, "energy_eV": 2.81}, "HSE06": {"no_value": "It isn't settled in this method."}, "rev-vdW-DF2": {"program": "VASP, shifted towards our DFT code", "charge": 4, "energy_eV": 3.13}, "agreement": {"on_the_sign": "they agree", "spread_eV": 0.32, "spread_as_percent_of_the_mean_size": 11}}, "explaining_quantities": {"about": "These are for the first supercell, and the charges that came out stable, except those whose energy is only an estimate. Each functional relaxes from the last one's structure, and stops once it's predicted to gain under 8 meV more (16 in r²SCAN, after its first step), so distances may be a few hundredths of an Å off its own minimum, or still the last one's. One k-point can split bonds that should be equal, by as much as 6% for a soft centre in a narrow gap, and so a splitting of that size doesn't show a real distortion. A guest's move off its site may be false too. Orbitals are Kohn–Sham ones at the supercell's one k-point, which misses the band edges, and count from that functional's own valence-band top with no correction for the cell's charge, so they aren't transition levels. The nearest atoms needn't all be bonded.", "host_band_edges_on_r²SCAN+rVV10's_structure_with_the_mean_potentials_aligned": {"r²SCAN+rVV10": {"valence_band_top_eV": 0.0, "conduction_band_bottom_eV": 0.57}, "HSE06": {"valence_band_top_eV": -0.12, "conduction_band_bottom_eV": 0.6}}, "host_static_permittivity_in_r²SCAN_principal_values": [215.4, 215.4, 215.4], "r²SCAN+rVV10": {"moments_and_shares": "within VASP's atomic spheres", "by_charge": {"+4": {"nearest_atoms_Å": {"Se": [2.47, 2.5, 2.53, 2.53], "Pb": [3.02, 3.03]}, "largest_move_of_a_host_atom_Å": 0.51, "the_cell's_moment_μB": 2, "moment_on_the_guest_μB": 1.58, "highest_filled_orbital": {"eV": -0.29, "percent_on_the_guest": 45}, "lowest_empty_orbital": {"eV": 0.36, "percent_on_the_guest": 49}}, "+3": {"nearest_atoms_Å": {"Se": [2.55, 2.57, 2.59, 2.59], "Pb": [2.94, 2.94, 3.18]}, "largest_move_of_a_host_atom_Å": 0.41, "the_cell's_moment_μB": 3, "moment_on_the_guest_μB": 2.19, "highest_filled_orbital": {"eV": 0.02, "percent_on_the_guest": 49}, "lowest_empty_orbital": {"eV": 0.54, "percent_on_the_guest": 44}}, "+2": {"nearest_atoms_Å": {"Se": [2.58, 2.63, 2.66, 2.67], "Pb": [2.93, 3.03, 3.03, 3.19]}, "largest_move_of_a_host_atom_Å": 0.42, "the_cell's_moment_μB": 4, "moment_on_the_guest_μB": 2.67, "highest_filled_orbital": {"eV": 0.2, "percent_on_the_guest": 46}, "lowest_empty_orbital": {"eV": 0.64, "percent_on_the_guest": 39}}}}, "HSE06": {"moments_and_shares": "Hirshfeld's and Voronoi's, in our DFT code", "by_charge": {"+4": {"is_settled": false, "nearest_atoms_Å": {"Se": [2.46, 2.48, 2.5, 2.51], "Pb": [3.0, 3.01]}, "largest_move_of_a_host_atom_Å": 0.49, "the_cell's_moment_μB": 2, "moment_on_the_guest_μB": 1.55, "highest_filled_orbital": {"eV": -0.45, "percent_on_the_guest": 4}, "lowest_empty_orbital": {"eV": 0.63, "percent_on_the_guest": 31}}, "+3": {"is_settled": false, "nearest_atoms_Å": {"Se": [2.54, 2.55, 2.58, 2.59], "Pb": [2.91, 2.91]}, "largest_move_of_a_host_atom_Å": 0.4, "the_cell's_moment_μB": 3, "moment_on_the_guest_μB": 2.21, "highest_filled_orbital": {"eV": -0.2, "percent_on_the_guest": 31}, "lowest_empty_orbital": {"eV": 0.89, "percent_on_the_guest": 29}}, "+2": {"is_settled": false, "nearest_atoms_Å": {"Se": [2.59, 2.62, 2.63, 2.63], "Pb": [2.88, 3.06, 3.06, 3.14]}, "largest_move_of_a_host_atom_Å": 0.41, "the_cell's_moment_μB": 4, "moment_on_the_guest_μB": 2.7, "highest_filled_orbital": {"eV": 0.08, "percent_on_the_guest": 30}, "lowest_empty_orbital": {"eV": 0.99, "percent_on_the_guest": 4}}}}, "DD-RSH-CAM": {"moments_and_shares": "Hirshfeld's and Voronoi's, in our DFT code", "by_charge": {"+4": {"is_settled": false, "nearest_atoms_Å": {"Se": [2.47, 2.49, 2.51, 2.52], "Pb": [3.0, 3.01]}, "largest_move_of_a_host_atom_Å": 0.48, "the_cell's_moment_μB": 2, "moment_on_the_guest_μB": 1.62, "highest_filled_orbital": {"eV": -0.49, "percent_on_the_guest": 2}, "lowest_empty_orbital": {"eV": 0.46, "percent_on_the_guest": 30}}, "+3": {"is_settled": false, "nearest_atoms_Å": {"Se": [2.55, 2.55, 2.59, 2.59], "Pb": [2.92, 2.92]}, "largest_move_of_a_host_atom_Å": 0.41, "the_cell's_moment_μB": 3, "moment_on_the_guest_μB": 2.27, "highest_filled_orbital": {"eV": -0.31, "percent_on_the_guest": 26}, "lowest_empty_orbital": {"eV": 0.73, "percent_on_the_guest": 28}}, "+2": {"is_settled": false, "nearest_atoms_Å": {"Se": [2.6, 2.62, 2.63, 2.63], "Pb": [2.89, 3.06, 3.06, 3.12]}, "largest_move_of_a_host_atom_Å": 0.41, "the_cell's_moment_μB": 4, "moment_on_the_guest_μB": 2.76, "highest_filled_orbital": {"eV": -0.06, "percent_on_the_guest": 29}, "lowest_empty_orbital": {"eV": 0.82, "percent_on_the_guest": 4}}}}}, "structure": {"host": {"relaxed_in": "r²SCAN+rVV10", "relaxed_by": "our DFT code", "cell": {"a": 6.141}, "sites": [["Pb", "4a", 0, 0, 0], ["Se", "4b", 0.5, 0.5, 0.5]], "starting_structure": "a measured one from the Crystallography Open Database"}, "defect_in_r²SCAN+rVV10": {"supercell_vectors_Å": [[9.211, 0.0, -9.211], [0.0, 9.211, -9.211], [9.211, 9.211, 0.0]], "the_16_nearest_atoms_from_the_guest_by_charge_Å": {"+4": [["Se", -1.5, -1.27, -1.5], ["Se", 1.56, -1.17, 1.57], ["Se", 1.44, 1.59, -1.34], ["Se", -1.34, 1.58, 1.45], ["Pb", 1.8, -1.68, -1.74], ["Pb", -1.76, -1.68, 1.81], ["Pb", -1.8, 1.95, -1.77], ["Pb", 1.83, 1.98, 1.85], ["Se", 1.55, -4.5, -1.44], ["Se", -1.45, -4.5, 1.56], ["Se", 1.57, -1.39, -4.54], ["Pb", 1.59, -4.46, 1.61], ["Se", -4.55, -1.39, 1.59], ["Pb", -1.58, -4.51, -1.57], ["Se", 4.62, -1.4, -1.49], ["Se", -1.5, -1.4, 4.63]], "+3": [["Se", -1.6, -1.17, -1.61], ["Se", 1.65, -1.08, 1.64], ["Se", -1.35, 1.68, 1.43], ["Se", 1.43, 1.68, -1.36], ["Pb", -1.74, -1.58, 1.76], ["Pb", 1.76, -1.58, -1.74], ["Pb", -1.76, 1.98, -1.76], ["Pb", 1.77, 2.02, 1.77], ["Pb", 1.58, -4.35, 1.58], ["Se", -1.47, -4.4, 1.55], ["Se", 1.55, -4.4, -1.47], ["Pb", -1.6, -4.39, -1.6], ["Se", -4.53, -1.3, 1.58], ["Se", 1.58, -1.31, -4.53], ["Se", -1.51, -1.32, 4.57], ["Se", 4.57, -1.31, -1.51]], "+2": [["Se", -1.4, 1.64, 1.41], ["Se", 1.61, 1.32, -1.61], ["Se", 1.74, -1.51, 1.32], ["Se", -1.32, -1.53, -1.74], ["Pb", -1.63, -1.83, 1.61], ["Pb", 1.91, 1.7, 1.62], ["Pb", -1.63, 1.68, -1.92], ["Pb", 1.85, -1.82, -1.86], ["Se", -1.38, -1.58, 4.43], ["Se", -4.44, -1.58, 1.38], ["Pb", -1.4, 1.5, 4.47], ["Pb", -4.48, 1.5, 1.39], ["Se", -1.36, -4.62, 1.37], ["Pb", -1.39, 4.62, 1.36], ["Pb", 1.71, -1.63, 4.45], ["Se", -4.53, 1.45, -1.69]]}}}, "notes": {"on all the methods": ["Charges from +6 to +2 were calculated, in a supercell of 54 atoms whose images lie 13.0 Å apart. There, at one mean-value k-point, away from Γ, VASP relaxed 94 defect structures with PBEsol, and then, with r²SCAN+rVV10, the best at each charge that the defect held. A relaxation stops, often at its first step in the second functional, once it is predicted to gain under 4 meV more in the first or 8 meV in the second (16 after its first step), and that gain is counted. One that runs out of steps may have up to 50 meV left. The size correction (after Kumagai and Oba) uses a static permittivity of over 200. Of the structures in PBEsol, 72 began from random places, at charges of +5, +4, +3 and +2. An earlier best structure at each such charge was also relaxed further in PBEsol, towards a tolerance of 0.2 meV. Where PBEsol left other forms near the best there, the lowest few were relaxed in r²SCAN+rVV10 too. That stage found no clearly lower state that is counted. Since the first supercell's size can decide between close structures, two more of them, at charges of +4 and +3, were relaxed in r²SCAN+rVV10 in a larger one too. No clearly lower state came of that.", "Only its likeliest places and some random ones were calculated, so a lower one may have been missed.", "A guest that takes a host atom's site, and leaves that atom between the others, can count as this defect too, but the search often misses such forms. The values aren't compared with those of the two as separate defects, which may cost less.", "Only the nearest neighbours are listed, so longer bonds may be left out.", "Every value leaves out spin–orbit coupling, which in r²SCAN+rVV10 narrows the host's gap by 0.54 eV (95%).", "The host was relaxed with its symmetry kept. On a coarser k-mesh that both codes took, VASP's gap with the supercell's PAW files differs from our DFT code's in HSE06 by +0.020 eV (+2.7%), and in DD-RSH-CAM by +0.061 eV (+11.4%). The conduction-band bottom is set by our DFT code's gap, so depths below it from VASP's cells would change by as much against VASP's own.", "DD-RSH-CAM's share of exact exchange comes from the electronic permittivity in r²SCAN, and wasn't made self-consistent. Fitted to the screening in the random-phase approximation on r²SCAN's bands, its inverse range is 1.19 Å⁻¹.", "Spin–orbit coupling closes the host's gap in r²SCAN, or nearly does, and may invert its bands, so that gap's change may understate how far the edges move.", "The search can still miss a lower structure. In 91 settled defects of a random sample, twelve further random starting structures at each charge that they held lowered the least energy at some Fermi level by over 0.1 eV in 11, in r²SCAN's first supercell. The median of those falls was 0.4 eV (17% of the gap), and the largest 1.9 eV. Counting unstable charges too, 27 of 424 states fell by over 0.1 eV. This record's search had one more round than was tested there, and how often that still misses a structure wasn't measured.", "To scale any error here, 0.1 eV is 14% of this crystal's gap in HSE06. The tests and other runs of ours that the methods' notes cite mostly used earlier builds of the programs."], "on r²SCAN+rVV10": ["Aligned by the mean electrostatic potential, HSE06's valence-band top lies 0.12 eV below r²SCAN+rVV10's, and its conduction-band bottom 0.03 eV above r²SCAN+rVV10's, whose gap is 0.57 eV with the supercell's settings. Unless it is said below, a deep level stays put while those edges move, so its depth changes by that edge's shift.", "With r²SCAN+rVV10, VASP also relaxed the states that are stable or nearly so in a larger supercell, of 128 atoms whose images lie 17.4 Å apart, and corrected them likewise. That changed their energies by +0.05 eV at +5, −0.02 eV at +4, +0.06 eV at +3 and +0.07 eV at +2. In that cell they and the perfect crystal were last relaxed with four k-points in place of one, which by itself changed their energies by up to 0.03 eV. But at +5 the run with four can't be used, as it didn't finish, moved the far atoms too or brought one of the defect's levels into a band. So the energy there is less sure, and takes that change from the nearest charge that has its own. The results include those changes, while the structures and the relaxation that follows a capture are the first cell's. Any other charge takes the change of the nearest one that was repeated. Counting from the valence-band top, the first cell alone gave (+4/+3) at 0.25 eV; (+3/+2) at 0.45 eV; (+2/+1) not settled; (+1/0) not settled.", "The level (+2/+1) isn't given: a further electron may well be held like the one before it, but this method can't show how deeply. It isn't known whether the defect can turn negative.", "At a charge of +4, with two unpaired electrons and 89% of the atoms' spin on one Mo, it has 4 Se at 2.47 to 2.53 Å. At a charge of +3, with three unpaired electrons and 85% of the atoms' spin on one Mo, it has 4 Se at 2.55 to 2.59 Å and 2 Pb at 2.94 Å. At a charge of +2, with four unpaired electrons and 82% of the atoms' spin on one Mo, it has 4 Se at 2.58 to 2.67 Å and 3 Pb at 2.93 to 3.03 Å.", "At a charge of +4 the defect can capture an electron from the conduction-band bottom, which frees 0.39 eV. The atoms then move, by 3.5 amu^½ Å in mass-weighted distance, and give 0.23 eV to phonons, so the emission peaks at 0.15 eV. Of that relaxation, 0.08 eV is the correction for the cell's size, mostly for the ions' polarisation beyond it. The motion and its forces are only those within the cell. By the forces that set off that motion, the phonons' mean energy is 15 meV, and so the Huang–Rhys factor is 16. That makes the band 0.14 eV wide at half its height in the cold, and 0.26 eV at 300 K. The two states' parabolas cross 0.02 eV up, which is the classical barrier to capture without light. Any error in HSE06's gap passes into these energies. Stiff modes rule the phonons' mean energy, so the Huang–Rhys factor is a lower bound. This isn't the light of a transition within Mo's own d or f shells, which wasn't calculated. By these energies so much of what the capture frees goes to phonons that it would hardly give light, so its peak and width are only for information. In our tests of an earlier version of this method in GaN, emission peaks were 0.15 to 0.9 eV too low, or 4 to 26% of its gap.", "Where Mo has a partly filled d or f shell, its levels are less sure, since r²SCAN misplaces such a shell.", "Whether a charge more negative than +1 is stable isn't known, since that turns on an energy that this method can't give.", "These numbers aren't settled, and are only for information. With the Fermi level at the valence-band top, the formation energy came out at 2.92 eV or less at a charge of +1 and 3.64 eV or less at 0. A bound isn't a run's energy, but that of the next charge with a weakly bound carrier added.", "The charge +3 is stable by only 0.07 eV, which is within this method's error, so it may not be stable at all.", "The chemical potentials rest on energies at 0 K in r²SCAN+rVV10, by our DFT code, of the elements, the host and any competing phases, each relaxed within its symmetry and searched for lower magnetic states in small cells. Those phases were picked from lists of known and predicted crystals by earlier calculations and learned potentials' estimates, so one may have been missed. Unmeasured cells that seem to be only the host with a little of the guest weren't counted."], "on HSE06": ["Our DFT code then relaxed the perfect cell and five of the defect's structures in HSE06, on the same lattice but without dispersion forces. The perfect cell's atoms hardly moved. The valence-band top is the perfect cell's highest level, moved by HSE06's step from its k-point to the true top, and the gap of 0.7 eV is HSE06's by our DFT code.", "At each structure's end our DFT code searched for a lower electronic state, with the net spin free. The atoms were held in that search, so it can miss a state that is lower only once they have moved. For the states that count it found none more than 0.03 eV lower.", "With r²SCAN+rVV10, VASP also relaxed the states that are stable or nearly so in a larger supercell, of 128 atoms whose images lie 17.4 Å apart, and corrected them likewise. That changed their energies by +0.05 eV at +5, −0.02 eV at +4, +0.06 eV at +3 and +0.07 eV at +2. In that cell they and the perfect crystal were last relaxed with four k-points in place of one, which by itself changed their energies by up to 0.03 eV. But at +5 the run with four can't be used, as it didn't finish, moved the far atoms too or brought one of the defect's levels into a band. So the energy there is less sure, and takes that change from the nearest charge that has its own. HSE06 wasn't run in that cell, and its energies at those charges are given the same changes. Any other charge takes the change of the nearest one that was repeated.", "As the Fermi level rises through the gap, the defect's charge seems to go from +4 to +3, then +2, then +1, then 0. (+4/+3) lies 0.21 eV above the valence-band top and 0.51 eV below the conduction-band bottom. (+3/+2) lies 0.45 eV above the valence-band top and 0.27 eV below the conduction-band bottom. (+2/+1) isn't settled: at a charge of +1, a further electron may well be held like the one before it, but this method can't show by how much. (+1/0) isn't settled: at a charge of +1, a further electron may well be held like the one before it, but this method can't show by how much. It isn't known whether the defect can turn negative.", "Counting from the valence-band top, the study from r²SCAN+rVV10's energies, in the same gap, has (+4/+3) at 0.33 eV; (+3/+2) at 0.47 eV; (+2/+1) not settled; (+1/0) not settled. Not all of that study's levels are settled.", "At a charge of +4, with two unpaired electrons and 75% of the atoms' spin on one Mo, it has 4 Se at 2.46 to 2.51 Å. At a charge of +3, with three unpaired electrons and 71% of the atoms' spin on one Mo, it has 4 Se at 2.54 to 2.59 Å and 2 Pb at 2.91 Å. At a charge of +2, with four unpaired electrons and 66% of the atoms' spin on one Mo, it has 4 Se at 2.59 to 2.63 Å and 4 Pb at 2.88 to 3.14 Å.", "The defect's own relaxation in HSE06 gained 0.04 eV at +6, 0.03 eV at +5, 0.02 eV at +4, 0.02 eV at +3 and 0.04 eV at +2.", "At a charge of +2 the defect can capture a hole from the valence-band top, which frees 0.45 eV. The atoms then move, by 5.0 amu^½ Å in mass-weighted distance, and give 0.28 eV to phonons, so the emission peaks at 0.17 eV. Of that relaxation, 0.05 eV is the correction for the cell's size, mostly for the ions' polarisation beyond it. The motion and its forces are only those within the cell. By the forces that set off that motion, the phonons' mean energy is 11 meV, and so the Huang–Rhys factor is 25. That makes the band 0.13 eV wide at half its height in the cold, and 0.29 eV at 300 K. The two states' parabolas cross 0.03 eV up, which is the classical barrier to capture without light. Any error in HSE06's gap passes into these energies. Stiff modes rule the phonons' mean energy, so the Huang–Rhys factor is a lower bound. This isn't the light of a transition within Mo's own d or f shells, which wasn't calculated. By these energies so much of what the capture frees goes to phonons that it would hardly give light, so its peak and width are only for information. This hybrid's light, as it's calculated here, wasn't checked against measurement.", "Where Mo has a partly filled d or f shell, its levels are less sure, since its starting structures and spins come from semilocal functionals, and a hybrid too can misplace such a shell. That near the valence-band top, and at so high a charge, (+4/+3) may not lie in the gap at all, given the error of the correction for the cell's size."], "on DD-RSH-CAM": ["Our DFT code then relaxed the perfect cell and five of the defect's structures in DD-RSH-CAM, on the same lattice but without dispersion forces. The perfect cell's atoms hardly moved. The valence-band top is the perfect cell's highest level, moved by DD-RSH-CAM's step from its k-point to the true top, and the gap of 0.5 eV is DD-RSH-CAM's by our DFT code. DD-RSH-CAM's share of exact exchange falls from 100% at short range to 6% at long range, which is the inverse of the crystal's electronic permittivity, and is half way between at 0.4 Å.", "At each structure's end our DFT code searched for a lower electronic state, with the net spin free. The atoms were held in that search, so it can miss a state that is lower only once they have moved. At a charge of +6 it found a state 0.07 eV lower, with a net moment of 0.0 μB, which isn't counted, since a carrier is in a band or a wide orbital there, which gains too much by exchange with itself in so small a cell.", "With r²SCAN+rVV10, VASP also relaxed the states that are stable or nearly so in a larger supercell, of 128 atoms whose images lie 17.4 Å apart, and corrected them likewise. That changed their energies by +0.05 eV at +5, −0.02 eV at +4, +0.06 eV at +3 and +0.07 eV at +2. In that cell they and the perfect crystal were last relaxed with four k-points in place of one, which by itself changed their energies by up to 0.03 eV. But at +5 the run with four can't be used, as it didn't finish, moved the far atoms too or brought one of the defect's levels into a band. So the energy there is less sure, and takes that change from the nearest charge that has its own. DD-RSH-CAM wasn't run in that cell, and its energies at those charges are given the same changes. Any other charge takes the change of the nearest one that was repeated.", "As the Fermi level rises through the gap, the defect's charge seems to go from +4 to +3, then +2, then +1, then 0. (+4/+3) lies 0.03 eV above the valence-band top and 0.50 eV below the conduction-band bottom. (+3/+2) lies 0.34 eV above the valence-band top and 0.20 eV below the conduction-band bottom. (+2/+1) isn't settled: at a charge of +1, a further electron may well be held like the one before it, but this method can't show by how much. (+1/0) isn't settled: at a charge of +1, a further electron may well be held like the one before it, but this method can't show by how much. It isn't known whether the defect can turn negative.", "Counting from the valence-band top, the study from r²SCAN+rVV10's energies, in HSE06's gap of 0.7 eV, has (+4/+3) at 0.33 eV; (+3/+2) at 0.47 eV; (+2/+1) not settled; (+1/0) not settled. That puts (+4/+3) 0.39 eV and (+3/+2) 0.25 eV below HSE06's conduction-band bottom. Not all of that study's levels are settled.", "At a charge of +4, with two unpaired electrons and 77% of the atoms' spin on one Mo, it has 4 Se at 2.47 to 2.52 Å and 2 Pb at 3.00 Å. At a charge of +3, with three unpaired electrons and 73% of the atoms' spin on one Mo, it has 4 Se at 2.55 to 2.59 Å and 2 Pb at 2.92 Å. At a charge of +2, with four unpaired electrons and 68% of the atoms' spin on one Mo, it has 4 Se at 2.60 to 2.63 Å and 4 Pb at 2.89 to 3.12 Å.", "The defect's own relaxation in DD-RSH-CAM gained 0.02 eV at +6, 0.02 eV at +5, 0.02 eV at +4, 0.01 eV at +3 and 0.03 eV at +2.", "At a charge of +2 the defect can capture a hole from the valence-band top, which frees 0.34 eV. The atoms then move, by 4.8 amu^½ Å in mass-weighted distance, and give 0.30 eV to phonons, so the emission peaks at 0.04 eV. Of that relaxation, 0.08 eV is the correction for the cell's size, mostly for the ions' polarisation beyond it. The motion and its forces are only those within the cell. By the forces that set off that motion, the phonons' mean energy is 11 meV, and so the Huang–Rhys factor is 27. That makes the band 0.14 eV wide at half its height in the cold, and 0.30 eV at 300 K. The two states' parabolas cross 0.00 eV up, which is the classical barrier to capture without light. Any error in DD-RSH-CAM's gap passes into these energies. Stiff modes rule the phonons' mean energy, so the Huang–Rhys factor is a lower bound. This isn't the light of a transition within Mo's own d or f shells, which wasn't calculated. By these energies so much of what the capture frees goes to phonons that it would hardly give light, so its peak and width are only for information. This hybrid's light, as it's calculated here, wasn't checked against measurement.", "Where Mo has a partly filled d or f shell, its levels are less sure, since its starting structures and spins come from semilocal functionals, and a hybrid too can misplace such a shell. That near the valence-band top, and at so high a charge, (+4/+3) may not lie in the gap at all, given the error of the correction for the cell's size."]}, "run_times": ["HSE06 single point, with a search for lower states, in our DFT code, 2 runs (54 to 55 atoms): 208 to 1,042 s each on 8 vCPUs (AMD EPYC, Intel Xeon).", "HSE06 relaxation, with a search for lower states, in our DFT code, 7 runs (54 to 55 atoms): 107 to 2,082 s each on 8 vCPUs (AMD EPYC, Intel Xeon).", "HSE06 band edges of the host in our DFT code (2 atoms): 6 s on 16 vCPUs (AMD EPYC).", "DD-RSH-CAM single point, with a search for lower states, in our DFT code, 2 runs (54 to 55 atoms): 393 to 976 s each on 8 vCPUs (AMD EPYC, Intel Xeon).", "DD-RSH-CAM relaxation, with a search for lower states, in our DFT code, 7 runs (54 to 55 atoms): 129 to 1,687 s each on 8 vCPUs (AMD EPYC, Intel Xeon).", "DD-RSH-CAM band edges of the host in our DFT code (2 atoms): 6 s on 16 vCPUs (AMD EPYC).", "HSE06 single point of a reference in our DFT code (1 atoms): 11 s on 8 vCPUs (AMD EPYC).", "r²SCAN+rVV10 single point, with a search for lower states, in our DFT code, 4 runs (54 to 55 atoms): 60 to 275 s each on 8 vCPUs (AMD EPYC, Intel Xeon).", "r²SCAN+rVV10 single point of a reference in our DFT code (1 atoms): 4 s on 8 vCPUs (AMD EPYC)."]}